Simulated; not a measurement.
{"formula": "Ba2AuSb", "space_group": "Fm-3m", "property": "band gap under pressure", "method": {"name": "r²SCAN+rVV10, from cells of slightly less and more volume with the shape and atoms relaxed, at 0 K", "program": "dft", "known_error": "In our tests of r²SCAN on nine mostly stiff crystals without moments, the gap's dE/d ln V was on average 1.0 eV from the measured one and its dE/dP 7 meV per GPa, though a soft crystal's error per GPa can be many times that."}, "notes": ["The slopes leave out spin–orbit coupling, which can change them.", "The remaining notes are on the crystal's structure and ground state.", "Without spin–orbit coupling, a narrow gap in r²SCAN+rVV10 of a compound of Sb, Te, Hg or Tl can be too wide as well as too narrow."], "caution": "Some of these results are doubtful; see the notes after them.", "values": {"gap_slope_with_pressure_meV_per_GPa": -18.3, "gap_slope_with_log_volume_eV": 0.67, "least_direct_gap_slope_with_log_volume_eV": 0.65, "hydrostatic_bulk_modulus_GPa": 36.9}, "structure": {"cell": {"a": 8.199}, "sites": [["Ba", "8c", 0.25, 0.25, 0.25], ["Au", "4a", 0, 0, 0], ["Sb", "4b", 0.5, 0.5, 0.5]], "relaxed_in": "r²SCAN+rVV10", "starting_structure": "a calculated one from the Open Quantum Materials Database"}, "ground_state": {"method": "r²SCAN+rVV10", "program": "dft", "energy_above_hull_meV_per_atom": 13, "band_gap_eV": 0.87, "band_gap_with_spin_orbit_eV": 0.81, "magnetic_order": "none"}, "notes_on_the_results": {"notes": ["With 2% less and more volume (steps of 0.02 in ln V), and the shape and atoms relaxed, the pressure changes by +0.77 and −0.71 GPa, which is a bulk modulus of 36.9 GPa.", "The r²SCAN+rVV10 gap changes by −14 meV when squeezed and by +13 meV when stretched, so dE/d ln V is 0.67 eV and dE/dP is −18.3 meV per GPa.", "The least direct gap changes by −13 meV when squeezed and by +12 meV when stretched, so its dE/d ln V is 0.65 eV and its dE/dP is −17.5 meV per GPa.", "A slope of under 1 eV in the volume is within the method's error, so even its sign is unsure."]}, "run_times": {"this_property": ["r²SCAN+rVV10 relaxation in a fixed cell, 3 runs (4 atoms, 7×7×7 k-mesh, 1 step): 8 s each on 4 vCPUs (AMD EPYC), summing to 24 s.", "r²SCAN+rVV10 single point with band energies, 3 runs (4 atoms, 4×4×4 k-mesh, bands at 26 k-points): 9 to 10 s each on 4 vCPUs (AMD EPYC), summing to 28 s.", "Together these used 3.5 vCPU-minutes."]}}